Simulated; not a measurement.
{"formula": "Mn3C2", "space_group": "Pnma", "property": "magnetic moments under pressure", "method": {"name": "r²SCAN, from cells of slightly less and more volume with the shape and atoms relaxed, at 0 K", "program": "dft", "known_error": "In our tests of r²SCAN on three strongly magnetic metals, the net moment's fall with pressure was within 12% of the measured one in two of them, but three times too small in YFe₂, and in 29 crystals whose d ln m/d ln V was 1 or more, another meta-GGA found no magnetic order in half, and typically differed by a factor of two in the rest."}, "notes": ["r²SCAN can give V, Cr or Mn moments that are too large, or that the real metal lacks, and may then make it far too soft. In one test, on ten metals in which a third or more of the atoms were of those elements and had at least 1 μB, three bulk moduli were 24 to 43% below the measured ones, and the rest within 18%.", "The remaining notes are on the crystal's structure and ground state.", "A non-collinear magnetic order, of which none was calculated, may be lower.", "r²SCAN can give a metal moments that are too large, or that the real one lacks, and can choose the wrong order."], "caution": "The crystal's structure or ground state is in some doubt; see the notes after the results.", "values": {"log_moment_slope_with_log_volume": 1.7, "hydrostatic_bulk_modulus_GPa": 176}, "structure": {"cell": {"a": 5.724, "b": 2.84, "c": 11.264}, "sites": [["Mn", "4c", 0.0379, 0.25, 0.0979], ["Mn", "4c", 0.1656, 0.25, 0.7286], ["Mn", "4c", 0.3648, 0.25, 0.9281], ["C", "4c", 0.0993, 0.25, 0.2856], ["C", "4c", 0.2337, 0.25, 0.5445]], "relaxed_in": "r²SCAN", "starting_structure": "a guess, made by putting other elements into another crystal's structure, and relaxing or resizing it with learned potentials"}, "ground_state": {"method": "r²SCAN", "program": "dft", "energy_above_hull_meV_per_atom": 86, "magnetic_order": "antiferromagnetic", "kind_of_order_is_decided_in_this_method": false}, "notes_on_the_results": {"notes": ["With 2% less and more volume (steps of 0.02 in ln V), and the shape and atoms relaxed, in the same magnetic order, the pressure changes by +3.77 and −3.28 GPa, which is a bulk modulus of 176 GPa. Each 1% of volume changes a by 0.33%, b by 0.28% and c by 0.39%.", "The integral of the spin density's size, which is 1.68 μB per atom, changes by −3.33% when squeezed and by +3.48% when stretched, so d ln m/d ln V is 1.70.", "The remaining notes are on the crystal's structure and ground state.", "The magnetic order is undecided, since the lowest states are too close to rank with confidence.", "In its magnetic order, a distortion strains the crystal by up to 0.5% and shifts atoms by up to 0.02 Å, which is averaged out in the structure that is given."]}, "run_times": {"this_property": ["r²SCAN relaxation in a fixed cell, 9 runs (20 atoms, 540 k-points, spin-polarised): from 2.4 min (3 steps) to 6.0 min (6 steps) on 16 vCPUs, summing to 33 min."]}}